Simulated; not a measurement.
{"formula": "Pb2ZrTiO6", "space_group": "R3m", "property": "a dopant's or impurity's charge states, levels and formation energy", "of": {"defect": "Cr on Ti's site"}, "series": ["Guests on Ti's site in Pb2ZrTiO6 (R3m)", "Cr on Ti's site in different crystals"], "results": {"r²SCAN": {"method": {"name": "r²SCAN supercell at one k-point, searched from several starting structures in PBEsol, corrected for its size, and set against HSE06's band edges", "program": "VASP 6.6.1 for the supercells and the alignment of the band edges, and our DFT code for the host's permittivities, gap in HSE06 and competing phases, with our own scripts for the search, the relaxations and the size correction", "known_error": "As it's run here, against 45 measured levels of 3d metals on a site (19 in Si or Ge), this method was 0.21 eV off on average, or 17% of the gap (101% at worst), and mostly too high, where guessing mid-gap is 24% off. Any that it didn't find in the gap (8) count as at its edge. That missed our pass mark, since it often mistook the change from one guest to another. As it's run here, 30 levels of 3d metals were 0.19 eV from measured ones on average, or 22% of their mean depth, and mostly too high. Any that it didn't find in the gap (1) count as at its edge. The tests of the method as it's run here weren't blind: the calculation, and our rules for which values count, were refined after results on those cases had been seen, though nothing was fitted to them. With earlier builds and no larger supercell, a blind test passed our mark on 28 levels of Ti to Cu, nearly all in tetrahedral semiconductors, whose depths were 0.18 eV from measured ones on average (21% of the mean depth), though both in gaps of over 3.5 eV were 0.8 eV too high. Formation energies were checked only for 8 interstitial 3d metals in Si, and were 0.43 eV (16%) from measured ones on average, and mostly too low.", "formation_energies": "They are VASP's, and aren't shifted to our DFT code's, since no repeat in that code gave one. Only one of the host's elements is set by our DFT code's formation energy of the host. VASP's PAW files here are lighter, and on 247 binary compounds such files' formation energies differed from our DFT code's by 2% on average, but by up to 0.6 eV an ion in oxides."}, "values": {"stable_charges": null, "transition_levels": null, "formation_energy_with_fermi_level_at_valence_band_top_eV": null, "formation_energy_with_fermi_level_in_mid_gap_eV": null}}, "HSE06": {"method": {"name": "HSE06 supercell at one k-point, with the atoms relaxed from where r²SCAN left them after a search in PBEsol, and also from where the other hybrid did, and corrected for its size", "program": "Our DFT code, after the semilocal runs in VASP 6.6.1, with our own scripts for the search, the relaxations and the size correction", "known_error": "As it's run here, against 45 measured levels of 3d metals on a site (19 in Si or Ge), this method was 0.18 eV off on average, or 16% of the gap (101% at worst), where guessing mid-gap is 24% off. Any that it didn't find in the gap (7) count as at its edge. That missed our pass mark, since it often mistook the change from one guest to another. As it's run here, 30 levels of 3d metals were 0.18 eV from measured ones on average, or 21% of their mean depth. Any that it didn't find in the gap (5) count as at its edge. The tests of the method as it's run here weren't blind: the calculation, and our rules for which values count, were refined after results on those cases had been seen, though nothing was fitted to them."}, "values": {"stable_charges": null, "transition_levels": null}}, "DD-RSH-CAM": {"method": {"name": "DD-RSH-CAM supercell at one k-point, with the atoms relaxed from where r²SCAN left them after a search in PBEsol, and also from where the other hybrid did, and corrected for its size", "program": "Our DFT code, after the semilocal runs in VASP 6.6.1, with our own scripts for the search, the relaxations and the size correction", "known_error": "As it's run here, against 42 measured levels of 3d metals on a site (19 in Si or Ge), this method was 0.23 eV off on average, or 19% of the gap (89% at worst), where guessing mid-gap is 24% off. Any that it didn't find in the gap (7) count as at its edge. That missed our pass mark, since it often mistook the change from one guest to another. It gave no value for 3 more. As it's run here, 27 levels of 3d metals were 0.44 eV from measured ones on average, or 51% of their mean depth. We count that as a miss. Any that it didn't find in the gap (7) count as at its edge. It gave no value for 3 more, which may be the harder ones. The tests of the method as it's run here weren't blind: the calculation, and our rules for which values count, were refined after results on those cases had been seen, though nothing was fitted to them."}, "values": {"stable_charges": null, "transition_levels": null}}}, "agreement": "No functional gave this defect settled charges or levels, so there are none to compare.", "explaining_quantities": {"about": "These are for the first supercell, and the charges that came out stable, except those whose energy is only an estimate. Each functional relaxes from the last one's structure, and stops once it's predicted to gain under 8 meV more (16 in r²SCAN, after its first step), so distances may be a few hundredths of an Å off its own minimum, or still the last one's. One k-point can split bonds that should be equal, by as much as 6% for a soft centre in a narrow gap, and so a splitting of that size doesn't show a real distortion. A guest's move off its site may be false too. Orbitals are Kohn–Sham ones at the supercell's one k-point, which misses the band edges, and count from that functional's own valence-band top with no correction for the cell's charge, so they aren't transition levels. The nearest atoms needn't all be bonded.", "host_band_edges_on_r²SCAN's_structure_with_the_mean_potentials_aligned": {"r²SCAN": {"valence_band_top_eV": 0.0, "conduction_band_bottom_eV": 2.99}, "HSE06": {"valence_band_top_eV": -0.43, "conduction_band_bottom_eV": 3.45}}, "r²SCAN": {"moments_and_shares": "within VASP's atomic spheres", "nearest_atoms_of_the_replaced_atom_Å": {"O": [1.9, 1.9, 1.9, 2.07, 2.07, 2.07]}, "by_charge": {"+2": {"is_settled": false, "nearest_atoms_Å": {"O": [1.7, 1.7, 1.7, 2.02, 2.03, 2.03]}, "guest_off_its_site_Å": 0.04, "largest_move_of_a_host_atom_Å": 0.18, "the_cell's_moment_μB": 0, "highest_filled_orbital": {"eV": -0.25, "percent_on_the_guest": 1}, "lowest_empty_orbital": {"eV": 0.96, "percent_on_the_guest": 69}}, "+1": {"is_settled": false, "nearest_atoms_Å": {"O": [1.65, 1.88, 1.88, 1.95, 1.96, 2.08]}, "guest_off_its_site_Å": 0.03, "largest_move_of_a_host_atom_Å": 0.3, "the_cell's_moment_μB": 1, "moment_on_the_guest_μB": 1.07, "highest_filled_orbital": {"eV": -0.01, "percent_on_the_guest": 50}, "lowest_empty_orbital": {"eV": 0.97, "percent_on_the_guest": 67}}, "0": {"is_settled": false, "nearest_atoms_Å": {"O": [1.82, 1.84, 1.98, 1.99, 2.01, 2.03]}, "guest_off_its_site_Å": 0.05, "largest_move_of_a_host_atom_Å": 0.13, "the_cell's_moment_μB": 2, "moment_on_the_guest_μB": 1.86, "highest_filled_orbital": {"eV": 0.39, "percent_on_the_guest": 59}, "lowest_empty_orbital": {"eV": 1.24, "percent_on_the_guest": 72}}, "-1": {"is_settled": false, "nearest_atoms_Å": {"O": [1.99, 1.99, 1.99, 2.0, 2.01, 2.01]}, "guest_off_its_site_Å": 0.1, "largest_move_of_a_host_atom_Å": 0.18, "the_cell's_moment_μB": 3, "moment_on_the_guest_μB": 2.6, "highest_filled_orbital": {"eV": 0.75, "percent_on_the_guest": 72}, "lowest_empty_orbital": {"eV": 3.11, "percent_on_the_guest": 1}}}}, "HSE06": {"moments_and_shares": "Hirshfeld's and Voronoi's, in our DFT code", "nearest_atoms_of_the_replaced_atom_Å": {"O": [1.88, 1.88, 1.89, 2.09, 2.09, 2.09]}, "by_charge": {"+2": {"is_settled": false, "nearest_atoms_Å": {"O": [1.65, 1.65, 1.66, 2.06, 2.07, 2.08]}, "guest_off_its_site_Å": 0.04, "largest_move_of_a_host_atom_Å": 0.22, "the_cell's_moment_μB": 0, "highest_filled_orbital": {"eV": -0.23, "percent_on_the_guest": 0}, "lowest_empty_orbital": {"eV": 1.92, "percent_on_the_guest": 59}}, "+1": {"is_settled": false, "nearest_atoms_Å": {"O": [1.61, 1.85, 1.86, 1.97, 1.98, 2.11]}, "guest_off_its_site_Å": 0.04, "largest_move_of_a_host_atom_Å": 0.34, "the_cell's_moment_μB": 1, "moment_on_the_guest_μB": 1.09, "highest_filled_orbital": {"eV": -0.26, "percent_on_the_guest": 0}, "lowest_empty_orbital": {"eV": 1.96, "percent_on_the_guest": 60}}, "0": {"is_settled": false, "nearest_atoms_Å": {"O": [1.8, 1.82, 1.98, 2.01, 2.03, 2.05]}, "guest_off_its_site_Å": 0.07, "largest_move_of_a_host_atom_Å": 0.14, "the_cell's_moment_μB": 2, "moment_on_the_guest_μB": 1.92, "highest_filled_orbital": {"eV": -0.15, "percent_on_the_guest": 10}, "lowest_empty_orbital": {"eV": 2.24, "percent_on_the_guest": 65}}, "-1": {"is_settled": false, "nearest_atoms_Å": {"O": [2.0, 2.0, 2.0, 2.02, 2.02, 2.03]}, "guest_off_its_site_Å": 0.12, "largest_move_of_a_host_atom_Å": 0.17, "the_cell's_moment_μB": 3, "moment_on_the_guest_μB": 2.75, "highest_filled_orbital": {"eV": -0.05, "percent_on_the_guest": 31}, "lowest_empty_orbital": {"eV": 4.09, "percent_on_the_guest": 1}}}}, "DD-RSH-CAM": {"moments_and_shares": "Hirshfeld's and Voronoi's, in our DFT code", "nearest_atoms_of_the_replaced_atom_Å": {"O": [1.88, 1.88, 1.88, 2.09, 2.09, 2.1]}, "by_charge": {"+1": {"is_settled": false, "nearest_atoms_Å": {"O": [1.83, 1.88, 1.88, 1.91, 1.98, 1.98]}, "guest_off_its_site_Å": 0.22, "largest_move_of_a_host_atom_Å": 0.34, "the_cell's_moment_μB": 1, "moment_on_the_guest_μB": 1.93, "highest_filled_orbital": {"eV": -0.25, "percent_on_the_guest": 1}, "lowest_empty_orbital": {"eV": 2.2, "percent_on_the_guest": 5}}, "-1": {"is_settled": false, "nearest_atoms_Å": {"O": [2.0, 2.0, 2.0, 2.02, 2.02, 2.03]}, "guest_off_its_site_Å": 0.12, "largest_move_of_a_host_atom_Å": 0.16, "the_cell's_moment_μB": 3, "moment_on_the_guest_μB": 2.79, "highest_filled_orbital": {"eV": -0.23, "percent_on_the_guest": 2}, "lowest_empty_orbital": {"eV": 4.75, "percent_on_the_guest": 1}}}}}, "structure": {"host": {"relaxed_in": "r²SCAN", "relaxed_by": "our DFT code", "cell": {"a": 5.734, "c": 14.243}, "sites": [["Pb", "3a", 0, 0, 0], ["Pb", "3a", 0, 0, 0.4975], ["Zr", "3a", 0, 0, 0.7297], ["Ti", "3a", 0, 0, 0.2297], ["O", "9b", 0.1667, 0.8333, 0.2936], ["O", "9b", 0.1768, 0.8232, 0.7988]], "starting_structure": "a calculated one from the Materials Project"}, "defect_in_r²SCAN": {"supercell_vectors_Å": [[5.734, -6.621, -4.748], [-2.867, 8.276, -4.748], [5.734, 6.621, 4.748]], "the_16_nearest_atoms_from_the_guest_by_charge_Å": {"+2, not settled": [["O", 1.3, -0.74, 0.81], ["O", -1.29, -0.76, 0.8], ["O", -0.01, 1.51, 0.79], ["O", 0.0, -1.5, -1.36], ["O", 1.3, 0.75, -1.36], ["O", -1.31, 0.75, -1.36], ["Pb", 0.01, 0.02, -3.31], ["Pb", -2.97, -1.71, -1.01], ["Pb", 3.0, -1.68, -1.02], ["Pb", -0.01, 3.44, -1.04], ["Pb", -0.02, -3.39, 1.43], ["Pb", -2.95, 1.69, 1.43], ["Pb", 2.95, 1.71, 1.44], ["Pb", 0.0, -0.01, 3.81], ["Zr", 0.0, -3.24, -2.37], ["Zr", -2.83, 1.62, -2.38]], "+1, not settled": [["O", 1.19, -0.69, 0.92], ["O", -0.2, 1.63, 0.91], ["O", -1.48, -0.72, 0.91], ["O", 1.21, 0.86, -1.26], ["O", -0.12, -1.48, -1.28], ["O", -1.4, 0.78, -1.33], ["Pb", -0.11, 0.05, -3.31], ["Pb", -2.79, -1.63, -0.95], ["Pb", -0.05, 3.25, -0.94], ["Pb", -2.78, 1.64, 1.43], ["Pb", 0.04, -3.34, 1.48], ["Pb", 3.11, -1.73, -1.02], ["Pb", 3.01, 1.67, 1.45], ["Pb", 0.14, -0.05, 3.81], ["Zr", 0.03, -3.25, -2.34], ["Zr", 2.8, 1.65, -2.34]], "0, not settled": [["O", 1.3, -0.85, 0.95], ["O", -0.1, 1.58, 0.94], ["O", -1.47, -0.86, 1.01], ["O", 1.32, 0.77, -1.28], ["O", -0.09, -1.54, -1.29], ["O", -1.39, 0.72, -1.29], ["Pb", 0.0, 0.01, -3.26], ["Pb", -2.78, -1.6, -0.89], ["Pb", 0.02, 3.29, -0.89], ["Pb", 2.9, -1.62, -0.91], ["Pb", -0.02, -3.22, 1.48], ["Pb", -2.82, 1.63, 1.5], ["Pb", 2.88, 1.67, 1.51], ["Pb", 0.05, 0.04, 3.83], ["Zr", 2.84, 1.64, -2.33], ["Zr", 0.0, -3.31, -2.32]], "-1, not settled": [["O", 1.45, -0.86, 1.06], ["O", -0.02, 1.69, 1.06], ["O", -1.45, -0.86, 1.07], ["O", 1.35, 0.79, -1.25], ["O", -1.38, 0.76, -1.24], ["O", -0.02, -1.58, -1.25], ["Pb", 0.01, 0.0, -3.2], ["Pb", -2.76, -1.59, -0.83], ["Pb", 0.03, 3.23, -0.79], ["Pb", 2.83, -1.58, -0.8], ["Pb", 0.03, -3.14, 1.52], ["Pb", -2.75, 1.63, 1.54], ["Pb", 2.8, 1.61, 1.55], ["Pb", 0.09, 0.06, 3.88], ["Zr", -2.86, 1.69, -2.27], ["Zr", 2.87, 1.66, -2.28]]}}}, "notes": {"on all the methods": ["Charges from +2 to −2 were calculated, in a supercell of 60 atoms whose images lie 10.0 Å apart. There, at one mean-value k-point, away from Γ, VASP relaxed 30 defect structures with PBEsol, and then, with r²SCAN, the best at each charge that the defect held. A relaxation stops, often at its first step in the second functional, once it is predicted to gain under 4 meV more in the first or 8 meV in the second (16 after its first step), and that gain is counted. One that runs out of steps may have up to 50 meV left. The size correction (after Kumagai and Oba) uses a static permittivity of 30 to 177 by axis.", "Only the nearest neighbours are listed, so longer bonds may be left out.", "Every value leaves out spin–orbit coupling, which in r²SCAN narrows the host's gap by 0.03 eV (1%).", "The host was relaxed with its symmetry kept. On a coarser k-mesh that both codes took, VASP's gap with the supercell's PAW files differs from our DFT code's in HSE06 by −0.056 eV (−1.4%), and in DD-RSH-CAM by +0.013 eV (+0.3%). The conduction-band bottom is set by our DFT code's gap, so depths below it from VASP's cells would change by as much against VASP's own.", "DD-RSH-CAM's share of exact exchange comes from the electronic permittivity in r²SCAN, and wasn't made self-consistent. Fitted to the screening in the random-phase approximation on r²SCAN's bands, its inverse range is 1.40 Å⁻¹.", "The search can miss a lower structure. In the quickest 59 settled defects of a random sample, twelve further random starting structures at each charge that they held lowered the least energy at some Fermi level by over 0.1 eV in 8, in r²SCAN's first supercell, and by up to 1.3 eV (26% of that gap). This record's search had no such random structures.", "To scale any error here, 0.1 eV is 2.6% of this crystal's gap in HSE06. The tests and other runs of ours that the methods' notes cite mostly used earlier builds of the programs."], "on r²SCAN": ["The band edges are HSE06's, by our DFT code, 3.9 eV apart, with the top placed by VASP. Aligned by the mean electrostatic potential, HSE06's valence-band top lies 0.43 eV below r²SCAN's, and its conduction-band bottom 0.46 eV above r²SCAN's, whose gap is 2.99 eV with the supercell's settings. Unless it is said below, a deep level stays put while those edges move, so its depth changes by that edge's shift.", "The defect's levels aren't settled, since at a charge of −2 a run didn't finish or didn't settle.", "The study goes on without counting those runs of the defect, so none of the numbers below is settled. That leaves no calculated state at a charge of −2, though one there may be stable. It may lie far lower, so any formation energy below may be far too high, and any charge beyond those that were calculated is a guess. As the Fermi level rises through the gap, the defect's charge goes from +2 to +1, then 0, then −1. (+2/+1) lies 0.84 eV above the valence-band top and 3.04 eV below the conduction-band bottom. (+1/0) lies 1.07 eV above the valence-band top and 2.80 eV below the conduction-band bottom. (0/−1) lies 1.33 eV above the valence-band top and 2.55 eV below the conduction-band bottom.", "At a charge of +2, it has 6 O at 1.70 to 2.03 Å, where Ti had 6 O at 1.89 to 2.09 Å. At a charge of +1, with one unpaired electron and 83% of the atoms' spin on one Cr, it has 6 O at 1.65 to 2.08 Å, where Ti had 6 O at 1.89 to 2.09 Å. At a charge of 0, with two unpaired electrons and 91% of the atoms' spin on one Cr, it has 6 O at 1.82 to 2.03 Å, where Ti had 6 O at 1.89 to 2.09 Å. At a charge of −1, with three unpaired electrons and 96% of the atoms' spin on one Cr, it has 6 O at 2.00 Å, where Ti had 6 O at 1.89 to 2.09 Å.", "Formation energy, not settled: −0.09 eV with the Fermi level in mid-gap (−1.39 eV at the valence-band top and −2.03 eV at the conduction-band bottom), under the conditions of growth that favour the defect most, with chemical potentials, counted from the elements at 0 K, of −3.90 eV for Cr and −7.27 eV for Ti, in equilibrium with solid PbO from the Materials Project, solid Pb₂CrO₅ from the Materials Project, solid Cr₂O₃ from the Materials Project and solid PbTiO₃ from the Materials Project. Where the energy is below zero, the defect would form until it had moved the Fermi level. These energies put the crystal 31 meV per atom above its competing phases of other formulas, so it is taken as level with them, which narrows the chemical potentials' range or fixes them.", "At a charge of 0 the defect can capture an electron from the conduction-band bottom, which frees 2.55 eV. Its luminescence isn't settled, since its levels aren't, so these numbers are only for information. The atoms then move, by 3.4 amu^½ Å in mass-weighted distance, and give 0.98 eV to phonons, so the emission peaks at 1.57 eV. Of that relaxation, 0.33 eV is the correction for the cell's size, mostly for the ions' polarisation beyond it. The motion and its forces are only those within the cell. By the forces that set off that motion, the phonons' mean energy is 73 meV, and so the Huang–Rhys factor is 13. That makes the band 0.63 eV wide at half its height in the cold, and 0.67 eV at 300 K. The two states' parabolas cross 0.63 eV up, which is the classical barrier to capture without light. Any error in HSE06's gap passes into these energies.", "Where Cr has a partly filled d or f shell, its levels are less sure, since r²SCAN misplaces such a shell.", "The chemical potentials rest on energies at 0 K in r²SCAN, by our DFT code, of the elements, the host and any competing phases, each relaxed within its symmetry and searched for lower magnetic states in small cells. Those phases were picked from lists of known and predicted crystals by earlier calculations and learned potentials' estimates, so one may have been missed. Unmeasured cells that seem to be only the host with a little of the guest weren't counted."], "on HSE06": ["The defect's levels aren't settled, since at a charge of −2 a run didn't finish or didn't settle. The study goes on without counting those runs of the defect, so none of the numbers below is settled. That leaves no calculated state at a charge of −2, though one there may be stable. It may lie far lower, so any formation energy below may be far too high, and any charge beyond those that were calculated is a guess.", "Our DFT code then relaxed the perfect cell and five of the defect's structures in HSE06, on the same lattice. The perfect cell's atoms moved by up to 0.04 Å, which gained 0.07 eV, and the defect's structures were given the same moves beforehand. The valence-band top and the gap of 3.92 eV are HSE06's by our DFT code for the crystal's own cell, whose atoms were relaxed likewise, but on a k-mesh and with its symmetry kept. That widened the gap by 0.04 eV.", "At each structure's end our DFT code searched for a lower electronic state, with the net spin free. The atoms were held in that search, so it can miss a state that is lower only once they have moved. For the states that count it found none more than 0.03 eV lower.", "At a charge of +1 the defect was also relaxed from the structure and spin that it has in DD-RSH-CAM, which gave no clearly lower state that it holds tightly.", "As the Fermi level rises through the gap, the defect's charge goes from +2 to +1, then 0, then −1. (+2/+1) lies 0.31 eV above the valence-band top and 3.61 eV below the conduction-band bottom. (+1/0) lies 0.64 eV above the valence-band top and 3.28 eV below the conduction-band bottom. (0/−1) lies 0.87 eV above the valence-band top and 3.05 eV below the conduction-band bottom.", "Counting from the valence-band top, the study from r²SCAN's energies, in HSE06's gap of 3.88 eV on r²SCAN's structure, has (+2/+1) at 0.84 eV; (+1/0) at 1.07 eV; (0/−1) at 1.33 eV.", "At a charge of +2, it has 6 O at 1.65 to 2.08 Å, where Ti had 6 O at 1.87 to 2.11 Å. At a charge of +1, with one unpaired electron and 79% of the atoms' spin on one Cr, it has 6 O at 1.61 to 2.11 Å, where Ti had 6 O at 1.87 to 2.11 Å. At a charge of 0, with two unpaired electrons and 92% of the atoms' spin on one Cr, it has 6 O at 1.80 to 2.05 Å, where Ti had 6 O at 1.87 to 2.11 Å. At a charge of −1, with three unpaired electrons and 92% of the atoms' spin on one Cr, it has 6 O at 2.00 to 2.03 Å, where Ti had 6 O at 1.87 to 2.11 Å.", "The defect's own relaxation in HSE06 gained 0.07 eV at +2, 0.05 eV at +1, 0.02 eV at 0 and 0.02 eV at −1.", "At a charge of 0 the defect can capture an electron from the conduction-band bottom, which frees 3.05 eV. Its luminescence isn't settled, since its levels aren't, so these numbers are only for information. The atoms then move, by 3.4 amu^½ Å in mass-weighted distance, and give 1.16 eV to phonons, so the emission peaks at 1.88 eV. Of that relaxation, 0.34 eV is the correction for the cell's size, mostly for the ions' polarisation beyond it. The motion and its forces are only those within the cell. By the forces that set off that motion, the phonons' mean energy is 77 meV, and so the Huang–Rhys factor is 15. That makes the band 0.70 eV wide at half its height in the cold, and 0.74 eV at 300 K. The two states' parabolas cross 0.76 eV up, which is the classical barrier to capture without light. Any error in HSE06's gap passes into these energies.", "Where Cr has a partly filled d or f shell, its levels are less sure, since its starting structures and spins come from semilocal functionals, and a hybrid too can misplace such a shell."], "on DD-RSH-CAM": ["The defect's levels aren't settled, since at a charge of −2 a run didn't finish or didn't settle. The study goes on without counting those runs of the defect, so none of the numbers below is settled. That leaves no calculated state at a charge of −2, though one there may be stable. It may lie far lower, so any formation energy below may be far too high, and any charge beyond those that were calculated is a guess.", "Our DFT code then relaxed the perfect cell and five of the defect's structures in DD-RSH-CAM, on the same lattice. The perfect cell's atoms moved by up to 0.06 Å, which gained 0.17 eV, and the defect's structures were given the same moves beforehand. The valence-band top and the gap of 4.42 eV are DD-RSH-CAM's by our DFT code for the crystal's own cell, whose atoms were relaxed likewise, but on a k-mesh and with its symmetry kept. That widened the gap by 0.05 eV. DD-RSH-CAM's share of exact exchange falls from 100% at short range to 16% at long range, which is the inverse of the crystal's electronic permittivity, and is half way between at 0.3 Å. Where a band edge is made of d levels whose shell isn't full, DD-RSH-CAM's gap can be far too wide: by 1 to 3 eV in the monoxides from MnO to NiO (Liu et al., 2020, J. Phys.: Condens. Matter 32, 015502). In our tests it is 0.7 eV too wide in TiO₂, whose shell is empty, and in LiCoO₂, whose cobalt has no moment, it is 6.5 eV where HSE06 gives 4.2.", "At each structure's end our DFT code searched for a lower electronic state, with the net spin free. The atoms were held in that search, so it can miss a state that is lower only once they have moved. For the states that count it found none more than 0.03 eV lower.", "At a charge of +1 the defect was also relaxed from the structure and spin that it has in HSE06, which gave no clearly lower state that it holds tightly.", "As the Fermi level rises through the gap, the defect's charge goes from +1 to −1. (+1/−1) lies 0.45 eV above the valence-band top and 3.97 eV below the conduction-band bottom. It takes more than one electron at once, but there the charge 0 lies 0.03 eV higher, so near that a negative U isn't shown.", "Counting from the valence-band top, the study from r²SCAN's energies, in HSE06's gap of 3.9 eV, has (+2/+1) at 0.84 eV; (+1/0) at 1.07 eV; (0/−1) at 1.33 eV. That puts (+2/+1) 3.04 eV, (+1/0) 2.80 eV and (0/−1) 2.55 eV below HSE06's conduction-band bottom.", "At a charge of +1, with one unpaired electron and 94% of the atoms' spin on one Cr and one O, it has 6 O at 1.83 to 1.98 Å, where Ti had 6 O at 1.86 to 2.11 Å. At a charge of −1, with three unpaired electrons and 93% of the atoms' spin on one Cr, it has 6 O at 2.00 to 2.03 Å, where Ti had 6 O at 1.86 to 2.11 Å.", "The defect's own relaxation in DD-RSH-CAM gained 0.18 eV at +2, 0.41 eV at +1, 0.02 eV at 0 and 0.04 eV at −1.", "At a charge of +1 the defect can capture an electron from the conduction-band bottom, which frees 3.94 eV. Its luminescence isn't settled, since its levels aren't, so these numbers are only for information. The atoms then move, by 8.2 amu^½ Å in mass-weighted distance, and give 0.70 eV to phonons, so the emission peaks at 3.24 eV. Of that relaxation, 0.33 eV is the correction for the cell's size, mostly for the ions' polarisation beyond it. The motion and its forces are only those within the cell. By the forces that set off that motion, the phonons' mean energy is 102 meV, and so the Huang–Rhys factor is 6.9. That makes the band 0.63 eV wide at half its height in the cold, and 0.64 eV at 300 K. The two states' parabolas cross 3.8 eV up, which is the classical barrier to capture without light. Any error in DD-RSH-CAM's gap passes into these energies. This capture is at the level (+1/0), 0.48 eV above the valence-band top and 3.94 eV below the conduction-band bottom. That isn't among the levels above, since the state at a charge of 0 misses being stable by 0.03 eV where it comes nearest. In that state, with two unpaired electrons and 91% of the atoms' spin on one Cr, it has 6 O at 1.79 to 2.05 Å, where Ti had 6 O at 1.86 to 2.11 Å.", "Where Cr has a partly filled d or f shell, its levels are less sure, since its starting structures and spins come from semilocal functionals, and a hybrid too can misplace such a shell."]}, "run_times": ["HSE06 single point, with a search for lower states, in our DFT code, 2 runs (60 atoms): 232 to 485 s each on 8 vCPUs (AMD EPYC, Intel Xeon).", "HSE06 relaxation, with a search for lower states, in our DFT code, 6 runs (60 atoms): 218 to 2,222 s each on 8 vCPUs (AMD EPYC, Intel Xeon).", "HSE06 band edges of the host in our DFT code (10 atoms): 26 s on 16 vCPUs (AMD EPYC).", "HSE06 relaxation of the host's own cell in our DFT code (10 atoms): 149 s on 8 vCPUs (Intel Xeon).", "HSE06 band edges of the host in our DFT code (10 atoms): 80 s on 8 vCPUs (Intel Xeon).", "DD-RSH-CAM single point, with a search for lower states, in our DFT code, 2 runs (60 atoms): 562 to 1,792 s each on 8 vCPUs (AMD EPYC).", "DD-RSH-CAM relaxation, with a search for lower states, in our DFT code, 6 runs (60 atoms): 348 to 4,665 s each on 8 vCPUs (AMD EPYC, Intel Xeon).", "DD-RSH-CAM band edges of the host in our DFT code (10 atoms): 46 s on 16 vCPUs (AMD EPYC).", "DD-RSH-CAM relaxation of the host's own cell in our DFT code (10 atoms): 126 s on 8 vCPUs (AMD EPYC).", "DD-RSH-CAM band edges of the host in our DFT code (10 atoms): 94 s on 8 vCPUs (AMD EPYC)."]}